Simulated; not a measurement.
{"formula": "TiBO3", "space_group": "C2/c", "property": "surface energy and band edges", "of": {"face": "(0 0 1)", "terminations": ["half a plane of Ti, with BO3 at 1.25 Å beneath it as cut", "half a plane of Ti, with BO3 at 1.25 Å beneath it as cut"]}, "method": {"name": "r²SCAN+U (U = 1.4 eV on Ti) on a slab", "program": "dft"}, "notes": ["The cut leaves half of one plane on each side, and a face that ends in a whole plane can have very different values.", "The cut breaks 15.8 Ti–O (2.05 to 2.10 Å) bonds per nm², for the two new faces together.", "The slab's two sides end in the same planes, but their atoms may lie differently, so its energy and stress are their means, and any pair of numbers has one for each.", "In the slab, the orbitals that have a U started from the crystal's own filling. The free atoms were slightly shaken. The outer ions' other fillings weren't searched, and one may lie lower.", "The slab is bare and stoichiometric. A learned potential (PET-OMat) chose its cut and starting positions, from which r²SCAN+U relaxed it.", "The remaining notes are on the crystal's structure and ground state.", "r²SCAN+U can choose the wrong magnetic order, or give one to a crystal that really has none.", "A U can give moments to a compound with one d electron that really has none, as it does the metal SrVO₃, and VO₂, whose ions really pair.", "With a U, an order of the d orbitals can distort a crystal far more than it really does."], "caution": "Some of these results are doubtful; see the notes after them.", "structure": {"cell": {"a": 8.184, "b": 4.633, "c": 5.675, "beta": 118.16}, "sites": [["Ti", "4c", 0.25, 0.25, 0], ["B", "4e", 0, 0.2503, 0.25], ["O", "4e", 0, 0.5467, 0.25], ["O", "8f", 0.1458, 0.0997, 0.2514]], "relaxed_in": "r²SCAN+U (U = 1.4 eV on Ti)", "starting_structure": "a measured one from the Crystallography Open Database", "slab": {"atoms": 60, "thickness_A": 15.0, "surface_cell": {"a": 4.7, "b": 8.06, "gamma": 91.0}}}, "values": {"mean_surface_energy_J_per_m2": null, "ionisation_energy_eV": null, "electron_affinity_eV": null}, "ground_state": {"method": "r²SCAN+U", "program": "dft", "energy_above_hull_meV_per_atom": 0, "magnetic_order": "ferromagnetic", "kind_of_order_is_decided_in_this_method": false}, "notes_on_the_results": {"notes": ["The slab, or the cell that it's set against, may not have kept the crystal's state of spins and orbitals. So its figures are unreliable, and none is given as a value.", "The remaining notes are on the crystal's structure and ground state.", "The crystal's relaxation began in space group R-3c with 10 atoms in the primitive cell, and didn't keep that symmetry.", "The magnetic order is undecided, since the lowest states are too close to rank with confidence.", "The gap depends on the order: in r²SCAN+U and on the same k-points, another state, with opposed spins and no net moment, has a gap that is 0.28 eV wider."], "on_the_method": {"known_error": "None applies, since it gives no value."}}, "run_times": {"this_property": ["The learned potential PET-OMat, first guess at the structure, which DFT may not use (10 atoms): 8 s on 4 vCPUs (Intel Xeon).", "The learned potential PET-OMat, screening and relaxations of candidate slabs, 3 runs (at most 96 atoms): from 58 s (1 face) to 5.9 min (14 faces) on 16 vCPUs (AMD EPYC), summing to 8.1 min.", "r²SCAN+U relaxation in a fixed cell, 8 runs (spin-polarised): from 22 s (10 atoms, 135 k-points, 6 steps) to 7.0 min (60 atoms, 8 k-points, cell with vacuum, 18 steps) on 16 vCPUs (AMD EPYC), summing to 17 min.", "r²SCAN+U single point, 2 runs (10 atoms, 135 k-points, spin-polarised): 17 to 22 s each on 4 vCPUs (AMD EPYC).", "r²SCAN+U single point, 9 runs (spin-polarised): from 10 s (20 atoms, 75 k-points) to 2.8 min (60 atoms, 24 k-points, cell with vacuum) on 16 vCPUs (AMD EPYC), summing to 8.2 min.", "r²SCAN+U single point with band energies, 2 runs (60 atoms, 15 k-points, bands at 29 k-points, spin-polarised, cell with vacuum): 1.7 to 1.9 min each on 16 vCPUs (AMD EPYC).", "r²SCAN+U single point with band energies (10 atoms, 72 k-points, bands at 1 k-point, spin-polarised): 11 s on 4 vCPUs (AMD EPYC).", "HSE06 single point with band energies (10 atoms, 72 k-points, bands at 2 k-points, spin-polarised): 26 s on 16 vCPUs (AMD EPYC).", "HSE06 single point, with its SCF unconverged (40 atoms, 6 k-points, spin-polarised, cell with vacuum): 2.4 min on 16 vCPUs (AMD EPYC).", "HSE06 single point, 2 runs (40 atoms, 6 k-points, spin-polarised, cell with vacuum): 43 to 59 min each on 16 vCPUs (AMD EPYC).", "Together these used 38 vCPU-hours.", "These runs were for 3 cuts of its faces together."]}}